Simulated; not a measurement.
{"formula": "Ba3Y2O6", "space_group": "I4/mmm", "property": "point defect", "of": {"defect": "O vacancy", "site": ["O", "8g", 0, 0.5, 0.0826]}, "method": {"name": "DD-RSH-CAM supercell at one k-point, with the atoms held where r²SCAN left them after a search in PBEsol, and corrected for its size", "program": "VASP 6.6.1, with our DFT code for the band gap and the permittivities, and pydefect 0.10.1 for the correction", "known_error": "Seven anion vacancies' levels were 0.2 eV from measured ones on average."}, "notes": ["In our tests on nine oxides of Zn, Cd or main-group metals, DD-RSH-CAM's gap was always wider than the measured one, by 0.7 eV on average. So this gap may be too wide, and levels may lie nearer one edge or both than is given.", "The remaining notes are on the crystal's structure and ground state.", "The gap in r²SCAN is typically 20 to 30% too narrow, by our tests."], "caution": "Some of these results are doubtful; see the notes after them.", "values": {"host_band_gap_eV": 5.33, "stable_charges": [2, 1, 0], "further_charges_may_be_stable": true, "transition_levels": [{"charges": "+2/+1", "above_valence_band_eV": 3.85, "below_conduction_band_eV": 1.48}, {"charges": "+1/0", "above_valence_band_eV": 4.56, "below_conduction_band_eV": 0.77}]}, "structure": {"cell": {"a": 4.374, "c": 21.475}, "sites": [["Ba", "2a", 0, 0, 0], ["Ba", "4e", 0, 0, 0.1828], ["Y", "4e", 0, 0, 0.3987], ["O", "4e", 0, 0, 0.3001], ["O", "8g", 0, 0.5, 0.0826]], "relaxed_in": "r²SCAN", "starting_structure": "a calculated one from the Materials Project"}, "ground_state": {"method": "r²SCAN", "program": "our DFT code", "energy_above_hull_meV_per_atom": 48, "magnetic_order": "none"}, "notes_on_the_results": {"notes": ["Charges from +2 to 0 were calculated, in a supercell of 55 atoms whose images lie 9.8 Å apart. There, at one mean-value k-point, away from Γ, VASP relaxed eight defect structures with PBEsol, and then, with r²SCAN, the best at each charge that the defect held. A relaxation stops, often at its first step in the second functional, once it is predicted to gain under 4 meV more in the first or 8 meV in the second, and that gain is counted. One that runs out of steps may have up to 50 meV left. The size correction (after Kumagai and Oba) uses a static permittivity of 21 to 59 by axis. Of two sites it is on the one that is lowest at a charge of +2, by 0.38 eV in PBEsol. Its other charges were started only there, and on another site its levels may differ.", "VASP then ran DD-RSH-CAM on three of the defect's structures and on the perfect cell, with the atoms held. Those are the states that were stable in r²SCAN or might become so, and the hybrid hasn't tested any other charge. The valence-band top is the perfect cell's highest level, moved by r²SCAN's step from its k-point to the true top, and the gap of 5.3 eV is DD-RSH-CAM's by our DFT code. DD-RSH-CAM's share of exact exchange falls from 100% at short range to 26% at long range, which is the inverse of the crystal's electronic permittivity, and is half way between at 0.4 Å.", "As the Fermi level rises through the gap, the defect's charge goes from +2 to +1, then 0. (+2/+1) lies 3.85 eV above the valence-band top and 1.48 eV below the conduction-band bottom. (+1/0) lies 4.56 eV above the valence-band top and 0.77 eV below the conduction-band bottom. No negative state was found to be stable in the gap.", "Counting from the valence-band top, the study from r²SCAN's energies, in HSE06's gap of 4.0 eV, has (+2/+1) at 2.88 eV; (+1/0) at 3.67 eV. That puts (+2/+1) 1.11 eV and (+1/0) 0.32 eV below HSE06's conduction-band bottom.", "At a charge of +2, its 2 nearest Y (at first 2.22 Å away) move about 0.15 Å outwards. At a charge of +1, with one unpaired electron and 53% of the atoms' spin on two Y, its 2 nearest Y (at first 2.22 Å away) move about 0.05 Å outwards. At a charge of 0, its 2 nearest Y (at first 2.22 Å away) move about 0.05 Å outwards.", "No run was made at a negative charge, since the search stops where PBEsol shows no level of the defect's own for more electrons, so such a state isn't ruled out.", "The remaining notes are on the crystal's structure and ground state.", "Learned potentials relaxed some other structures of this formula and put them higher, and DFT didn't calculate them, so one may still be lower."]}, "run_times": {"this_property": ["Our DFT code, r²SCAN DFPT permittivity and Born charges with their ground state (11 atoms, 72 k-points, further k-points of its own for the field's response): 8 s on 16 vCPUs (AMD EPYC).", "Our DFT code, RPA@r²SCAN dielectric matrix at one q-point with its ground state (11 atoms, 9 k-points, 857 empty bands, 150 eV screening cutoff): 18 s on 16 vCPUs (AMD EPYC).", "Our DFT code, DD-RSH-CAM single point (11 atoms, 64 k-points): 17 min on 16 vCPUs (AMD EPYC).", "Our DFT code, r²SCAN single point (11 atoms, 64 k-points): 3 s on 4 vCPUs (AMD EPYC 9R45).", "Our DFT code, HSE06 single point (11 atoms, 64 k-points): 11 min on 16 vCPUs (AMD EPYC).", "Our DFT code, r²SCAN single point with band energies (11 atoms, 147 k-points, bands at 4 k-points): 9 s on 4 vCPUs (AMD EPYC).", "Our DFT code, r²SCAN DFPT Γ-point phonons, permittivity and Born charges with their ground state (11 atoms, 72 k-points, further k-points of its own for the field's response): 20 s on 16 vCPUs (AMD EPYC).", "pydefect, finite-size charge corrections, 9 runs: 2 to 3 s each on 4 vCPUs, summing to 20 s.", "Its runs, timed or not, include those on the perfect crystal, and the semilocal search for the defect's structures."]}}